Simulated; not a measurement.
{"formula": "ScTi3", "space_group": "Pmm2", "property": "Bader charges", "method": {"name": "r²SCAN, with Bader's analysis of the density", "program": "our DFT code", "known_error": "In our tests on over 100 crystals, our DFT code's and VASP's mean charges of an element differed by 0.01 e in the median, and by about 0.3 e at most, in perchlorates, where our DFT code's match a calculation with all the electrons."}, "notes": ["Sites are numbered by element in the order of the structure's list, and are given only where an element's atoms differ by 0.05 e or more.", "A Bader charge is not an oxidation state: in a salt it's usually smaller, and in an alloy it also counts how the atoms share the space.", "Our own script averages the atoms' charges, and gives any maximum of the density on a bond between two like atoms of a non-metal or metalloid to those atoms.", "Electrons between the atoms, as in an electride, count as an atom's unless the density has a maximum there."], "caution": "The crystal's structure or ground state is in some doubt; see the notes after the results.", "values": {"mean_charges_e": {"Sc": 1.06, "Ti": -0.35}, "charges_of_unlike_sites_e": {"Ti1": -0.02, "Ti2": -0.46, "Ti3": -0.58}, "mean_basin_volumes_Å3": {"Sc": 13.4, "Ti": 20.7}}, "structure": {"cell": {"a": 3.021, "b": 4.735, "c": 5.28}, "sites": [["Sc", "1a", 0, 0, 0], ["Ti", "1b", 0, 0.5, 0.3402], ["Ti", "1c", 0.5, 0, 0.4984], ["Ti", "1d", 0.5, 0.5, 0.811]], "relaxed_in": "r²SCAN", "starting_structure": "a calculated one from the Alexandria database"}, "ground_state": {"method": "r²SCAN", "program": "our DFT code", "energy_above_hull_meV_per_atom": 78, "magnetic_order": "antiferromagnetic"}, "notes_on_the_results": {"notes": ["The remaining notes are on the crystal's structure and ground state.", "DFT often gives a metal weak moments that the real one lacks, so this one's may not be real."]}, "run_times": {"this_property": ["Our DFT code, r²SCAN single point with Bader charges (8 atoms, 1,344 k-points, spin-polarised): 3.6 min on 16 vCPUs (Intel Xeon)."]}}